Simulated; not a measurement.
{"formula": "La2Se2S", "space_group": "Cmc2_1", "property": "Bader charges", "method": {"name": "r²SCAN+rVV10, with Bader's analysis of the density", "program": "our DFT code", "known_error": "In our tests on over 100 crystals, our DFT code's and VASP's mean charges of an element differed by 0.01 e in the median, and by about 0.3 e at most, in perchlorates, where our DFT code's match a calculation with all the electrons."}, "notes": ["Sites are numbered by element in the order of the structure's list, and are given only where an element's atoms differ by 0.05 e or more.", "A Bader charge is not an oxidation state: in a salt it's usually smaller, and in an alloy it also counts how the atoms share the space.", "Our own script averages the atoms' charges, and gives any maximum of the density on a bond between two like atoms of a non-metal or metalloid to those atoms.", "The remaining notes are on the crystal's structure and ground state.", "The gap in r²SCAN+rVV10 is typically 20 to 30% too narrow, by our tests."], "structure": {"cell": {"a": 4.279, "b": 17.675, "c": 7.38}, "sites": [["La", "4a", 0, 0.0532, 0], ["La", "4a", 0, 0.3154, 0.029], ["Se", "4a", 0, 0.3082, 0.4695], ["Se", "4a", 0, 0.4671, 0.2047], ["S", "4a", 0, 0.1095, 0.3643]], "relaxed_in": "r²SCAN+rVV10", "starting_structure": "a calculated one from the Alexandria database"}, "values": {"mean_charges_e": {"La": 1.86, "Se": -1.24, "S": -1.24}, "charges_of_unlike_sites_e": {"Se1": -1.3, "Se2": -1.19}, "mean_basin_volumes_Å3": {"La": 22.2, "Se": 33.6, "S": 27.9}}, "ground_state": {"method": "r²SCAN+rVV10", "program": "our DFT code", "energy_above_hull_meV_per_atom": 80, "magnetic_order": "none"}, "run_times": {"this_property": ["Our DFT code, r²SCAN+rVV10 single point with Bader charges (10 atoms, 160 k-points): 44 s on 4 vCPUs (AMD EPYC)."]}}